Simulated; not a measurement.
{"formula": "RbPuTiBr6", "space_group": "Cc", "property": "effective masses", "method": {"name": "r²SCAN+U+rVV10 without spin–orbit coupling or phonons, as the bare bands' conductivity masses, averaged over each edge's carriers at 300 K", "program": "The DFT code and BoltzTraP2 26.3.1"}, "notes": ["A carrier's mass is the harmonic mean over directions.", "The distance to the next band is the least at one k-point, among the states within 0.1 eV of the edge.", "A density-of-states mass is that of one band with both spins which would hold as many carriers.", "The moments are held in their order, which a real crystal may have lost at 300 K. Another order, even of nearly the same energy, can halve or double a heavy mass.", "Values are capped at 50 mₑ. A heavier mass is only rough, and the interpolation's noise can make it far too light.", "These masses can depend strongly on the U, and with the same U two codes differed by a quarter in one of our tests. Real carriers in such a crystal may hop as small polarons, which are left out.", "In reality an actinide's 5f bands are much changed by spin–orbit coupling and by correlation, which are left out, so the figures for any edge that is made of them are only a rough guide.", "Coordinates of k are in the reciprocal axes of the conventional cell.", "The remaining notes are on the crystal's structure and ground state.", "A partly filled 5f shell has several states in r²SCAN, and a calculation can end in one that is up to 0.1 eV per atom above the lowest, with another gap and another ranking of the magnetic orders.", "r²SCAN puts the filled 5f levels of plutonium too high and the empty ones too low, so the real gap may be much wider than r²SCAN's, as it was by 1.5 to 2 eV in our tests of three dioxides.", "r²SCAN+U+rVV10 can choose the wrong magnetic order, or give one to a crystal that really has none.", "With a U, an order of the d orbitals can distort a crystal far more than it really does."], "caution": "Some of these results are doubtful; see the notes after them.", "structure": {"cell": {"a": 7.2, "b": 12.526, "c": 14.553, "beta": 90.1}, "sites": [["Rb", "4a", 0, 0.0015, 0], ["Pu", "4a", 0.0011, 0.3326, 0.25], ["Ti", "4a", 0.4998, 0.1675, 0.2502], ["Br", "4a", 0.1308, 0.4909, 0.6409], ["Br", "4a", 0.1714, 0.1881, 0.6396], ["Br", "4a", 0.2033, 0.1856, 0.1344], ["Br", "4a", 0.3045, 0.3207, 0.8595], ["Br", "4a", 0.324, 0.3065, 0.3635], ["Br", "4a", 0.3726, 0.0093, 0.3619]], "relaxed_in": "r²SCAN+U+rVV10 (U = 1.4 eV on Ti)", "starting_structure": "a calculated one from the Alexandria database"}, "values": {"electron_mass_mₑ": "over 50", "electron_masses_by_direction_mₑ": {"along a": "over 50", "along b": "over 50", "along c": "over 50"}, "electron_density_of_states_mass_mₑ": 14, "effective_density_of_conduction_states_at_300_K_per_cm3": 1.3e+21, "conduction_bottom_at": "zone-boundary point k = (0, 1, 0)", "distance_to_the_next_conduction_band_of_its_spin_eV": 0.0, "distance_to_the_conduction_bottom_of_the_other_spin_eV": 1.72, "hole_mass_mₑ": 22, "hole_masses_by_direction_mₑ": {"along a": 12, "along b": 23, "along c": "over 50"}, "hole_density_of_states_mass_mₑ": 9.2, "effective_density_of_valence_states_at_300_K_per_cm3": 7.1e+20, "valence_top_at": "zone-boundary point k = (0, 1, 0)", "distance_to_the_next_valence_band_of_its_spin_eV": 0.0, "distance_to_the_valence_top_of_the_other_spin_eV": 2.41}, "ground_state": {"method": "r²SCAN+U+rVV10", "program": "dft", "energy_above_hull_meV_per_atom": 49, "magnetic_order": "ferromagnetic"}, "notes_on_the_results": {"notes": ["Electrons, whose edge lies at the zone-boundary point k = (0, 1, 0): 52 mₑ along a, 79 along b and 1300 along c, with a harmonic mean of 92. Their density-of-states mass, that of one band with both spins which would hold as many carriers as all their valleys do, is 14.0 mₑ. At the edge's own wavevector, the next band of its spin lies 0.01 eV higher. Among the states within 0.1 eV of the edge, that vertical distance falls to zero. The other spin's edge lies about 1.72 eV higher.", "Holes, whose edge lies at the zone-boundary point k = (0, 1, 0): 11.9 mₑ along a, 22.9 along b and 100 along c, with a harmonic mean of 21.8. Their density-of-states mass, that of one band with both spins which would hold as many carriers as all their valleys do, is 9.24 mₑ. At the edge's own wavevector, the next band of its spin lies 0.02 eV lower. Among the states within 0.1 eV of the edge, that vertical distance falls to zero. The other spin's edge lies about 2.41 eV lower.", "The gap of these bands, 0.69 eV, is well under HSE06's, 1.67, so their edges may be other states than the real ones, or have other shapes.", "A check of the slopes at some points suggests that the interpolation makes the holes about 8% too heavy.", "The remaining notes are on the crystal's structure and ground state.", "The crystal's relaxation began in space group P-31c with 18 atoms in the primitive cell, and didn't keep that symmetry.", "The ground state's moments on plutonium are the spins alone, without the orbital moments that spin–orbit coupling brings. The real moments on plutonium, and their order, may be quite different, or they may vanish."], "on_the_method": {"known_error": "We have no test on magnets or on bands as narrow as its electrons' and holes', whose masses depend strongly on the functional and the U, and whose real carriers often hop as small polarons."}}, "run_times": {"this_property": ["r²SCAN+U+rVV10 single point with band energies, 5 runs (18 atoms, 72 k-points, spin-polarised): from 4.9 min (bands at 45 k-points) to 18 min (bands at 34 k-points) on 16 vCPUs, summing to 47 min.", "BoltzTraP2, band interpolation and Boltzmann transport (18 atoms, 10 bands, 59 irreducible k-points): 4 s on 4 vCPUs (Intel Xeon).", "Together these used 12 vCPU-hours."]}}